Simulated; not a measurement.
{"material": "amorphous SiO₂/largely crystalline HfO₂ with an oxide layer of 75% In and 25% V", "family": "dipole layers between amorphous silica and largely crystalline hafnia", "design": {"dopant": "In", "codopant": "V", "share": 25}, "added_cations_1e14_per_cm2": {"In": 5.44, "V": 1.81}, "method": "Learned potentials made this structure. NEP89 quenched the two films, and PET-MAD relaxed them, and then, with every mass set to 25 u, melted the middle of the stack at 5000 K, held it at 3200 K for 4.5 ps, cooled it to 1400 K in 9 ps and then to 100 K, and relaxed it. r²SCAN at 500 eV (PAW, Γ point, dipole correction) then relaxed it for up to 12 steps, towards 0.12 eV/Å. Atoms tagged 0 stayed where the potentials put them, and those tagged 2 moved as one body. The undoped stacks' and crystalline oxides' values were calculated beforehand in the DFT code, with the same PAW files. A threshold shift is the vacuum step of a blank, which is the same stack with a layer of HfO₂, less this stack's.", "check_against_measurements": "This method missed its check: for six elements, differences between mean shifts were 0.32 V off, where 0.25 was allowed and predicting no change gives 0.44. That supports a large change's direction, and not its size. The other quantities are unchecked. No measured shift was compared for In. No measured shift was compared for V.", "limits": "There is no silicon channel, gate metal or fixed charge, and the layer was put at the interface by hand. The potentials have no explicit long-range electrostatics. PET-MAD's energies favour large dipoles more than r²SCAN's do, so it probably exaggerates differences between layers. The slab's free faces can set its gap. The melt's height is fixed by an assumed volume for each oxide, which the added thickness mostly repeats.", "note": "This is one small glass. Its step scatters from glass to glass by 0.6 to 1.2 V, depending on the layer, so only the mean of many is a prediction. A state's shares are as the DFT code divides it among the atoms, and another division would give other shares.", "zero_of_the_shifts": "The blank only adds HfO₂ to HfO₂, which should shift nothing, yet its vacuum step lies 0.26 ± 0.05 V from that of the stack with no layer, for an unknown cause. So the zero of these shifts is unsure by about that much, and those from the blank were mostly more negative than the measured ones. This layer's mean shift is negative from the blank and positive from the stack with no layer, so the calculation doesn't show which way it moves a threshold.", "threshold_shift_of_all_cells_V": {"mean": -0.093, "standard_error": 0.066, "cells": 123, "mean_from_the_stack_with_no_layer": 0.174}, "r2SCAN": {"vacuum_step_hafnia_less_silica_eV": -0.782, "slab_gap_eV": 2.185, "highest_filled_state_shares": {"O": 0.93, "Si": 0.0, "Hf": 0.05, "In": 0.01, "V": 0.0}, "lowest_empty_state_shares": {"O": 0.32, "Si": 0.01, "Hf": 0.02, "In": 0.09, "V": 0.56}, "threshold_shift_V": 0.034, "largest_force_left_eV_per_angstrom": 1.364, "dopants": {"In": {"effective_coordination_number": 4.55, "oxygen_bond_angstrom": 2.12, "share_of_its_oxygens_on_Si": 0.39, "share_of_its_oxygens_on_Hf": 0.57}, "V": {"effective_coordination_number": 3.83, "oxygen_bond_angstrom": 1.714, "share_of_its_oxygens_on_Si": 0.0, "share_of_its_oxygens_on_Hf": 0.5}}, "Si_O_Si_bridges": 42, "oxygens_on_one_Si": 12, "O_O_bonds": 0}, "structure_from_the_learned_potentials": {"cell_angstrom": [10.5, 10.5, 29.0], "elements": "O Si Si O Si Si O O O O O O O O Si Si O Si O O Si O Si O O O O O O O O O Si Si Si Si O Si O O O O O O O O O Si Si Si O O Si O Si Si Si O O Si O Si O O O O O O O O Si O O O O Hf O Hf Hf O O Hf O O Hf O O O O O O O O O Hf O O O O Hf Hf O Hf Hf Hf O O Hf O Hf O O Hf Hf Hf O Hf O Hf Hf O Hf O O O O O O O O O O O O Hf O O Hf O O Hf Hf O O In O O In In O O O V O O O O O O In V O In O O In", "tags": "0011110101001001111010101000011110000011100111111000010001011110000010012121122121112112222211121212122112222122222112121111111221211112222112121111111111111111111111", "positions_angstrom": [[3.792, 8.636, 7.549], [7.759, 6.128, 5.816], [9.811, 1.262, 9.391], [5.546, 9.338, 12.012], [0.046, 8.809, 8.902], [1.625, 9.03, 11.702], [2.529, 9.743, 5.62], [3.885, 4.996, 9.755], [0.84, 8.974, 7.423], [9.709, 7.375, 8.911], [9.82, 1.981, 7.951], [0.315, 0.647, 5.931], [1.09, 8.888, 10.154], [5.934, 2.507, 5.525], [5.158, 8.145, 8.29], [5.874, 0.398, 11.767], [7.399, 3.854, 11.747], [3.135, 1.444, 8.814], [4.551, 1.197, 12.304], [5.305, 6.587, 7.908], [5.001, 7.158, 17.858], [7.894, 6.068, 7.427], [2.676, 3.978, 10.264], [7.062, 10.428, 5.48], [6.445, 3.139, 9.424], [6.581, 5.103, 5.368], [7.075, 1.338, 7.678], [5.059, 8.904, 5.242], [7.426, 7.683, 5.407], [4.979, 8.235, 9.858], [3.068, 8.269, 11.739], [3.239, 0.587, 10.164], [7.785, 3.576, 10.208], [0.003, 4.905, 5.955], [1.467, 10.311, 6.704], [2.9, 5.617, 5.749], [6.392, 8.9, 7.548], [5.436, 4.038, 5.833], [2.662, 2.785, 11.608], [1.283, 4.659, 10.693], [6.229, 0.681, 10.21], [0.161, 3.307, 5.802], [8.515, 2.015, 5.629], [5.99, 4.584, 14.67], [0.488, 8.404, 12.669], [8.755, 2.247, 10.252], [2.66, 2.961, 9.019], [5.176, 9.193, 15.625], [6.077, 1.631, 8.901], [7.073, 1.446, 6.059], [10.377, 5.223, 7.554], [4.625, 1.343, 8.257], [3.629, 8.592, 5.913], [8.625, 4.859, 9.599], [6.535, 8.962, 5.908], [9.963, 1.967, 6.331], [4.356, 5.309, 8.173], [1.988, 0.078, 12.276], [9.2, 5.596, 5.234], [3.057, 1.151, 11.659], [0.574, 1.481, 10.361], [4.655, 8.099, 11.439], [9.578, 10.151, 9.127], [1.372, 5.433, 5.281], [4.016, 4.548, 5.162], [2.956, 5.472, 7.374], [5.168, 4.098, 7.448], [2.117, 0.875, 7.778], [6.091, 8.47, 14.431], [3.246, 7.139, 5.341], [9.157, 5.873, 8.406], [3.862, 10.016, 15.297], [4.349, 7.491, 23.838], [1.921, 1.535, 18.287], [0.852, 10.305, 23.793], [5.97, 9.782, 19.712], [4.152, 9.128, 20.271], [0.851, 3.686, 22.303], [4.352, 8.937, 22.316], [1.031, 9.458, 20.139], [6.103, 5.1, 21.822], [9.756, 6.24, 19.826], [6.859, 0.889, 18.77], [1.328, 6.446, 19.802], [4.35, 3.685, 22.306], [6.396, 10.333, 16.006], [8.8, 10.11, 17.531], [6.103, 10.35, 21.832], [0.85, 5.051, 23.778], [7.849, 10.305, 23.793], [7.853, 5.052, 23.778], [2.601, 5.099, 21.822], [2.881, 9.674, 17.968], [3.226, 4.937, 15.249], [2.78, 5.061, 19.625], [7.848, 2.247, 23.834], [0.738, 5.602, 14.38], [7.848, 7.492, 23.837], [3.093, 4.307, 17.802], [6.1, 6.347, 23.408], [7.466, 1.449, 16.925], [4.349, 2.245, 23.836], [0.851, 8.939, 22.319], [7.691, 3.912, 13.672], [10.146, 2.366, 15.253], [2.602, 2.571, 22.021], [9.601, 7.824, 22.027], [7.851, 8.938, 22.317], [9.6, 10.351, 21.837], [5.877, 2.561, 19.641], [6.1, 7.824, 22.025], [2.6, 10.352, 21.834], [9.6, 6.346, 23.408], [9.599, 1.104, 23.417], [2.6, 6.347, 23.408], [6.346, 3.148, 17.64], [0.279, 2.838, 18.541], [0.851, 2.247, 23.833], [9.605, 9.92, 19.576], [6.1, 1.1, 23.415], [7.855, 9.255, 20.261], [4.554, 4.016, 16.498], [4.7, 7.822, 16.379], [10.023, 7.998, 18.699], [1.168, 3.781, 20.081], [1.446, 6.53, 16.779], [4.571, 1.038, 19.794], [9.6, 2.572, 22.023], [4.355, 10.303, 23.79], [5.193, 6.741, 12.093], [4.352, 5.051, 23.779], [9.31, 2.193, 17.123], [9.294, 0.382, 15.054], [7.548, 3.476, 20.154], [2.752, 0.159, 19.73], [9.602, 5.099, 21.821], [6.099, 2.572, 22.022], [7.849, 3.686, 22.304], [2.601, 7.825, 22.026], [4.41, 3.845, 20.164], [2.702, 0.714, 16.461], [2.601, 1.102, 23.416], [9.975, 1.345, 19.482], [0.851, 7.491, 23.837], [7.556, 9.951, 14.16], [0.692, 3.766, 16.39], [7.846, 6.501, 19.784], [9.961, 7.033, 13.723], [1.694, 7.957, 18.384], [9.573, 4.69, 18.554], [7.156, 0.749, 12.7], [7.837, 2.528, 15.12], [1.606, 5.207, 15.8], [8.939, 8.345, 15.045], [5.697, 5.686, 17.532], [0.77, 9.416, 16.427], [4.099, 2.124, 16.346], [5.983, 8.269, 18.462], [8.199, 5.891, 13.704], [0.329, 3.068, 11.623], [9.674, 9.54, 16.158], [3.653, 6.832, 18.7], [6.034, 6.481, 13.89], [1.306, 1.372, 15.23], [9.771, 3.226, 13.394], [7.417, 4.941, 18.59]]}, "structure_after_r2SCAN": {"cell_angstrom": [10.5, 10.5, 29.0], "elements": "O Si Si O Si Si O O O O O O O O Si Si O Si O O Si O Si O O O O O O O O O Si Si Si Si O Si O O O O O O O O O Si Si Si O O Si O Si Si Si O O Si O Si O O O O O O O O Si O O O O Hf O Hf Hf O O Hf O O Hf O O O O O O O O O Hf O O O O Hf Hf O Hf Hf Hf O O Hf O Hf O O Hf Hf Hf O Hf O Hf Hf O Hf O O O O O O O O O O O O Hf O O Hf O O Hf Hf O O In O O In In O O O V O O O O O O In V O In O O In", "tags": "0011110101001001111010101000011110000011100111111000010001011110000010012121122121112112222211121212122112222122222112121111111221211112222112121111111111111111111111", "positions_angstrom": [[3.792, 8.636, 7.549], [7.759, 6.128, 5.816], [9.81, 1.223, 9.366], [5.537, 9.477, 12.081], [0.078, 8.792, 8.908], [1.754, 9.084, 11.662], [2.529, 9.743, 5.62], [3.966, 5.017, 9.758], [0.84, 8.974, 7.423], [9.728, 7.364, 8.929], [9.82, 1.981, 7.951], [0.315, 0.647, 5.931], [1.155, 8.929, 10.126], [5.934, 2.507, 5.525], [5.158, 8.145, 8.29], [5.881, 0.5, 11.735], [7.615, 3.944, 11.758], [3.138, 1.476, 8.793], [4.592, 1.377, 12.234], [5.305, 6.587, 7.908], [5.873, 7.372, 17.523], [7.894, 6.068, 7.427], [2.732, 4.032, 10.209], [7.062, 10.428, 5.48], [6.424, 3.114, 9.506], [6.581, 5.103, 5.368], [7.075, 1.338, 7.678], [5.059, 8.904, 5.242], [7.426, 7.683, 5.407], [5.103, 8.243, 9.879], [3.185, 8.304, 11.679], [3.244, 0.655, 10.154], [7.81, 3.56, 10.205], [0.003, 4.905, 5.955], [1.467, 10.311, 6.704], [2.9, 5.617, 5.749], [6.392, 8.9, 7.548], [5.436, 4.038, 5.833], [2.663, 2.872, 11.536], [1.346, 4.774, 10.521], [6.215, 0.617, 10.154], [0.161, 3.307, 5.802], [8.515, 2.015, 5.629], [6.586, 4.75, 14.648], [0.626, 8.491, 12.632], [8.758, 2.215, 10.22], [2.698, 3.009, 8.963], [6.142, 9.418, 15.374], [6.076, 1.618, 8.902], [7.073, 1.446, 6.059], [10.377, 5.223, 7.554], [4.625, 1.343, 8.257], [3.629, 8.592, 5.913], [8.652, 4.816, 9.553], [6.535, 8.962, 5.908], [9.963, 1.967, 6.331], [4.356, 5.309, 8.173], [2.081, 0.134, 12.264], [9.2, 5.596, 5.234], [3.094, 1.242, 11.64], [0.595, 1.464, 10.294], [4.798, 8.169, 11.484], [9.581, 10.118, 9.121], [1.372, 5.433, 5.281], [4.016, 4.548, 5.162], [2.956, 5.472, 7.374], [5.168, 4.098, 7.448], [2.117, 0.875, 7.778], [7.164, 8.852, 14.18], [3.246, 7.139, 5.341], [9.157, 5.873, 8.406], [4.776, 10.151, 15.059], [5.236, 7.855, 23.554], [2.771, 1.753, 17.958], [1.739, 10.669, 23.509], [6.842, 10.03, 19.422], [5.036, 9.414, 19.994], [1.738, 4.05, 22.019], [5.239, 9.301, 22.032], [1.896, 9.798, 19.857], [6.99, 5.464, 21.538], [10.618, 6.583, 19.502], [7.792, 1.198, 18.699], [2.19, 6.821, 19.502], [5.238, 4.049, 22.021], [7.197, 10.558, 15.998], [9.638, 10.471, 17.347], [6.99, 10.714, 21.548], [1.738, 5.415, 23.494], [8.736, 10.669, 23.509], [8.74, 5.416, 23.494], [3.488, 5.463, 21.538], [3.814, 9.919, 17.695], [4.028, 5.223, 15.076], [3.619, 5.366, 19.356], [8.736, 2.611, 23.55], [1.509, 5.746, 14.071], [8.736, 7.856, 23.553], [3.759, 4.489, 17.58], [6.987, 6.711, 23.124], [8.298, 1.657, 16.849], [5.236, 2.609, 23.552], [1.738, 9.303, 22.034], [8.126, 3.961, 13.636], [11.001, 2.454, 14.983], [3.489, 2.935, 21.737], [10.488, 8.188, 21.743], [8.738, 9.302, 22.033], [10.487, 10.715, 21.553], [6.746, 2.852, 19.477], [6.987, 8.188, 21.741], [3.487, 10.716, 21.55], [10.487, 6.71, 23.124], [10.486, 1.468, 23.133], [3.488, 6.711, 23.124], [7.15, 3.374, 17.432], [1.212, 3.179, 18.198], [1.738, 2.611, 23.549], [10.475, 10.302, 19.324], [6.987, 1.464, 23.131], [8.733, 9.54, 19.977], [5.303, 4.186, 16.333], [5.688, 7.901, 15.938], [10.888, 8.382, 18.347], [2.022, 4.108, 19.797], [2.154, 6.737, 16.481], [5.429, 1.325, 19.465], [10.487, 2.936, 21.739], [5.242, 10.667, 23.506], [5.44, 6.922, 12.255], [5.239, 5.415, 23.495], [10.09, 2.553, 16.778], [10.179, 0.359, 14.81], [8.45, 3.812, 19.878], [3.624, 0.45, 19.431], [10.489, 5.463, 21.537], [6.986, 2.936, 21.738], [8.737, 4.05, 22.02], [3.488, 8.189, 21.742], [5.284, 4.182, 19.877], [3.538, 0.862, 16.159], [3.488, 1.466, 23.132], [10.853, 1.723, 19.142], [1.738, 7.855, 23.553], [8.206, 10.83, 14.0], [1.528, 3.917, 16.055], [8.72, 6.834, 19.433], [10.45, 7.036, 13.8], [2.542, 8.255, 17.988], [10.47, 5.029, 18.25], [7.176, 1.059, 12.511], [8.313, 2.276, 14.794], [2.38, 5.42, 15.504], [9.907, 8.185, 15.484], [6.559, 5.906, 17.307], [1.695, 9.691, 16.227], [4.891, 2.318, 16.067], [6.762, 8.594, 18.039], [8.739, 5.911, 13.719], [0.343, 3.19, 11.335], [10.531, 9.603, 16.098], [4.474, 7.08, 18.267], [6.572, 6.786, 13.937], [2.178, 1.551, 14.867], [10.224, 3.336, 13.302], [8.305, 5.209, 18.304]]}, "run_times": ["melt and quench of 2 cells with the learned potential PET-MAD, 64 runs (166 atoms): 2,128 to 5,548 s each on 4 vCPUs (AMD EPYC, Intel Xeon).", "r²SCAN relaxation, 127 runs (166 atoms): 118 to 1,987 s each on 16 vCPUs (AMD EPYC, Intel Xeon).", "HSE06 single point, 4 runs (166 atoms): 522 to 996 s each on 16 vCPUs (AMD EPYC, Intel Xeon)."]}